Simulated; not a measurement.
{"formula": "Nb3W4Mo4", "space_group": "C2/m", "property": "electric field gradients and quadrupole couplings", "method": {"name": "r²SCAN", "program": "dft", "known_error": "In our tests on 74 crystals, 83 quadrupole couplings of various elements lay typically 10% from the measured ones, and within 25% four times in five, though small ones can be far off."}, "notes": ["The gradients are for atoms at rest. Vzz is the tensor's principal value of largest size. A coupling is the size of eQVzz/h, for the isotope's tabulated quadrupole moment Q (Stone, IAEA, INDC(NDS)-0833, 2021). A site's number counts its element's sites in the structure's order.", "Spin–orbit coupling is left out, which can move the gradients at and beside W. In our tests it moved some heavy elements' by next to nothing, and Bi's in Bi₂Se₃ by over half.", "We haven't compared a gradient at W1 and W2 with measurement, so the known error doesn't cover it."], "caution": "Some of these results are doubtful; see the notes after them.", "structure": {"cell": {"a": 28.767, "b": 4.507, "c": 2.768, "beta": 93.77}, "sites": [["Nb", "2a", 0, 0, 0], ["Nb", "4i", 0.3628, 0, 0.905], ["W", "4i", 0.0912, 0, 0.7182], ["W", "4i", 0.272, 0, 0.1868], ["Mo", "4i", 0.1828, 0, 0.4535], ["Mo", "4i", 0.4542, 0, 0.6329]], "relaxed_in": "r²SCAN", "starting_structure": "a calculated one from the Alexandria database"}, "values": {"sites": {"Nb1": {"Vzz_1e21_V_per_m2": -2.43, "asymmetry": 0.67, "Vzz_axis": "along a", "isotope": "93Nb", "quadrupole_coupling_size_MHz": 18.8, "highest_NQR_line_MHz": 3.02}, "Nb2": {"Vzz_1e21_V_per_m2": 2.56, "asymmetry": 0.03, "Vzz_axis": "along c (towards a neighbouring Nb)", "isotope": "93Nb", "quadrupole_coupling_size_MHz": 19.8, "highest_NQR_line_MHz": 3.3}, "W1": {"Vzz_1e21_V_per_m2": -4.65, "asymmetry": 0.06}, "W2": {"Vzz_1e21_V_per_m2": -4.1, "asymmetry": 0.8}, "Mo1": {"Vzz_1e21_V_per_m2": -2.11, "asymmetry": 0.48, "isotope": "95Mo", "quadrupole_coupling_size_MHz": 1.12, "highest_NQR_line_MHz": 0.322}, "Mo2": {"Vzz_1e21_V_per_m2": null}}}, "ground_state": {"method": "r²SCAN", "program": "dft", "energy_above_hull_meV_per_atom": 34, "magnetic_order": "none"}, "notes_on_the_results": {"notes": ["In 10²¹ V/m², Vzz comes out as +0.8 (asymmetry 0.56) at Mo2. That isn't given as a value, since it changes much with the k-points.", "At Nb1, a coarser mesh of k-points changes the gradient by 11%.", "At Nb2, a coarser mesh of k-points changes the gradient by 7%.", "By Löwdin's projections, Nb1's d orbitals hold 4.35 electrons, and dxy + dx²−y² − (dxz + dyz)/2 − dz² is +0.02, with z along the axis of Vzz; Nb2's d orbitals hold 4.36 electrons, and dxy + dx²−y² − (dxz + dyz)/2 − dz² is −0.05, with z along the axis of Vzz. These counts move charge from anions to cations, so they compare only between sites with like neighbours, and to about 0.03 electron. A positive imbalance makes Vzz more positive, but uneven p orbitals, which aren't counted, often outweigh it.", "At W1, W2 and Mo1, a coarser mesh of k-points may change the gradient by up to a quarter, or by 0.04 × 10²¹ V/m² where it is small."]}, "run_times": {"this_property": ["r²SCAN single point with electric field gradients, 2 runs (11 atoms): 16 s (504 k-points) and 24 s (1,080 k-points) on 16 vCPUs (AMD EPYC).", "r²SCAN single point (11 atoms, 504 k-points): 23 s on 16 vCPUs (AMD EPYC).", "Together these used 17 vCPU-minutes."]}}